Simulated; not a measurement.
{"formula": "Ba2AgGe3", "space_group": "Fmmm", "property": "electric field gradients and quadrupole couplings", "method": {"name": "r²SCAN", "program": "dft", "known_error": "In our tests on 74 crystals, 83 quadrupole couplings of various elements lay typically 10% from the measured ones, and within 25% four times in five, though small ones can be far off."}, "notes": ["The gradients are for atoms at rest. Vzz is the tensor's principal value of largest size. A coupling is the size of eQVzz/h, for the isotope's tabulated quadrupole moment Q (Stone, IAEA, INDC(NDS)-0833, 2021). A site's number counts its element's sites in the structure's order."], "caution": "Some of these results are doubtful; see the notes after them.", "values": {"sites": {"Ba1": {"Vzz_1e21_V_per_m2": 4.54, "asymmetry": 0.4, "Vzz_axis": "along a", "isotope": "137Ba", "quadrupole_coupling_size_MHz": 25.9, "highest_NQR_line_MHz": 13.3}, "Ba2": {"Vzz_1e21_V_per_m2": 3.6, "asymmetry": 0.24, "Vzz_axis": "along c", "isotope": "137Ba", "quadrupole_coupling_size_MHz": 20.6, "highest_NQR_line_MHz": 10.4}, "Ag": {"Vzz_1e21_V_per_m2": 14.5, "asymmetry": 0.06}, "Ge1": {"Vzz_1e21_V_per_m2": 6.34, "asymmetry": 0.84, "isotope": "73Ge", "quadrupole_coupling_size_MHz": 30.0, "highest_NQR_line_MHz": 4.71}, "Ge2": {"Vzz_1e21_V_per_m2": 6.39, "asymmetry": 0.77, "isotope": "73Ge", "quadrupole_coupling_size_MHz": 30.3, "highest_NQR_line_MHz": 4.8}}}, "structure": {"cell": {"a": 8.881, "b": 9.915, "c": 15.324}, "sites": [["Ba", "8f", 0.25, 0.25, 0.25], ["Ba", "8h", 0, 0.2458, 0], ["Ag", "8i", 0, 0, 0.3336], ["Ge", "8i", 0, 0, 0.1625], ["Ge", "16n", 0.2457, 0, 0.0815]], "relaxed_in": "r²SCAN", "starting_structure": "a calculated one, made by putting other elements into a structure from the Materials Project or the Crystallography Open Database and relaxing it with the learned potential PET-OMat"}, "ground_state": {"method": "r²SCAN", "program": "dft", "energy_above_hull_meV_per_atom": 0, "magnetic_order": "none"}, "notes_on_the_results": {"notes": ["At Ag, Ge1 and Ge2, a coarser mesh of k-points may change the gradient by up to a quarter, or by 0.04 × 10²¹ V/m² where it is small.", "Where the asymmetry is near 1, Vzz's sign and axis say little."]}, "run_times": {"this_property": ["r²SCAN single point with electric field gradients, 2 runs (12 atoms): 13 s (288 k-points) and 16 s (600 k-points) on 16 vCPUs (AMD EPYC)."]}}